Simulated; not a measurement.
{"formula": "MgInAlO4", "space_group": "P4_122", "property": "relaxed structure and formation energy", "method": {"name": "r²SCAN", "program": "dft", "known_error": "On oxides and halides in our tests, it missed measured formation enthalpies by 0.07 eV per atom and volumes by 1% on average. Its competing phases and elements may have used any of our builds. Put on one zero, their energies agreed within 0.13 meV per atom in nine of ten, but about one magnetic run in fifty ended in another state."}, "notes": ["A learned potential took the relaxation's first steps, and DFT finished it. No distortion of lower symmetry was looked for, except any that an order of spins or orbitals brings, so the crystal may be unstable against one.", "The hull is built from a list of measured and predicted phases of these elements, in the same method. Most of those were relaxed by a learned potential and then loosely by DFT, which in a few left the potential's cell as it was.", "A label such as O1 counts that element's sites, in the structure's order.", "Our list of phases has no other structure of this formula, so none was compared.", "The gap in r²SCAN is typically 20 to 30% too narrow, by our tests."], "structure": {"cell": {"a": 6.054, "c": 8.42}, "sites": [["Mg", "4c", 0.2522, 0.2522, 0.375], ["In", "4a", 0, 0.2678, 0], ["Al", "4b", 0.5, 0.2685, 0], ["O", "8d", 0.0363, 0.2739, 0.7435], ["O", "8d", 0.2747, 0.4903, 0.9784]], "relaxed_in": "r²SCAN", "before_relaxation": {"source": "a calculated one from the Open Quantum Materials Database", "space_group": "P4_122", "cell": {"a": 6.047, "c": 8.419}, "sites": [["Mg", "4c", 0.2522, 0.2522, 0.375], ["In", "4a", 0, 0.2681, 0], ["Al", "4b", 0.5, 0.2685, 0], ["O", "8d", 0.035, 0.2746, 0.7419], ["O", "8d", 0.2755, 0.4921, 0.9785]]}}, "values": {"formation_energy_eV_per_atom": -2.662, "energy_above_hull_meV_per_atom": 51, "cohesive_energy_eV_per_atom": 5.39, "band_gap_eV": 3.5, "gap_is_direct": true, "least_direct_gap_eV": 3.5, "density_g_per_cm3": 4.95, "volume_Å3_per_atom": 11.02, "magnetic_order": "none", "dimensions_of_bonding": 3, "is_polar": false, "nearest_neighbours_Å": {"Al–O": 1.92, "Mg–O": 1.99, "In–O": 2.15}, "neighbours": {"Mg": "4 O (2 at 1.99 and 2 at 2.02 Å) [MgO₄ tetrahedron]", "In": "6 O (2 at 2.15 and 4 at 2.17 Å) [InO₆ octahedron, angles 79 to 102°]", "Al": "6 O (4 at 1.92 and 2 at 1.96 Å) [AlO₆ octahedron, angles 83 to 96°]", "O1": "1 Al at 1.96 Å, 1 Mg at 2.02 Å and 2 In at 2.17 Å", "O2": "2 Al at 1.92 Å, 1 Mg at 1.99 Å and 1 In at 2.15 Å"}, "shortest_distances_of_other_pairs_Å": {"Al–Al": 2.89, "In–Al": 3.01, "In–In": 3.11, "Mg–Al": 3.43, "Mg–In": 3.45, "Mg–Mg": 3.66}, "lowest_mixture_of_other_formulas": [{"formula": "MgAl2O4", "space_group": "Fd-3m", "share_of_atoms": 0.5, "formation_energy_eV_per_atom": -3.254, "structure_is_from": "the Materials Project"}, {"formula": "In2O3", "space_group": "Ia-3", "share_of_atoms": 0.357, "formation_energy_eV_per_atom": -1.851, "structure_is_from": "the Materials Project"}, {"formula": "MgO", "space_group": "Fm-3m", "share_of_atoms": 0.143, "formation_energy_eV_per_atom": -2.973, "structure_is_from": "the Materials Project"}], "energy_above_that_mixture_meV_per_atom": 51}, "notes_on_the_results": {"notes": ["Through its 4 O, Mg shares corners with 6 In and 6 Al. Through its 6 O, In shares edges with 2 In and 4 Al, and corners with 6 Mg. Through its 6 O, Al shares edges with 4 In and 2 Al, and corners with 6 Mg.", "The formation energy is relative to hcp Mg, tetragonal In, fcc Al and O₂ molecules.", "No moments survive from a start with parallel spins.", "The band gap is direct, at Γ."]}, "run_times": {"relaxation_and_ground_state": ["The learned potential PET-MAD, first guess at the structure, which DFT may not use (28 atoms): 9 s on 4 vCPUs (Intel Xeon).", "r²SCAN single point, 2 runs (28 atoms): 25 s (36 k-points, spin-polarised) and 25 s (108 k-points) on 4 vCPUs (AMD EPYC).", "r²SCAN relaxation (28 atoms, 36 k-points, 5 steps): 8 s on 16 vCPUs (AMD EPYC).", "r²SCAN single point with band energies (28 atoms, 36 k-points, bands at 64 k-points): 13 s on 16 vCPUs (AMD EPYC).", "r²SCAN single point with band energies (28 atoms, 36 k-points, bands at 5 k-points): 12 s on 4 vCPUs (AMD EPYC).", "Together these used 10 vCPU-minutes."]}}